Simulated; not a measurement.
{"reaction": "[YCl(H₂O)₇]²⁺ + Cl⁻ ⇌ [YCl₂(H₂O)₆]⁺ + H₂O", "what": "Binding of Cl⁻, to give Y(III) with 2 × chloride, at a net charge of +1", "ligand": {"name": "chloride", "as_a_neutral_molecule": "HCl", "SMILES_without_its_movable_protons,_and_with_its_donors_numbered": "[Cl-:1]"}, "about": "An equilibrium in water at 25 °C and infinite dilution, of the sort that decides what wet etches, cleans and polishes dissolve and keep in solution. A complex here has one central atom, and is given in its lowest form found, with whatever number of bound waters that has. Ions and ligands are crossed to fill series, so many of these species would really precipitate, polymerise or react further, or form too slowly to be seen, and none of that is considered.", "series": ["Binding of Cl⁻, to give M(III) with 2 × chloride, at a net charge of +1", "Binding of L, with a charge of −1, to give Y(III) with 2 × L, at a net charge of +1", "Binding of Cl⁻, to give Y(III) with n × chloride, at a net charge of +3 − n"], "method": {"solvent": "There are two models of the water, both inside a continuum. The fuller one gives each solute 12 explicit outer waters, beyond any that are bound to its centre. The other has no outer waters. The continuum has no hydrogen bonds, and hydrates small or highly charged ions too weakly, so without outer waters a reaction that neutralises charge is often too favourable by many powers of ten.", "structures": "The learned potential OrbMol-v2, with a cheap continuum and corrections from DFT, searched the number of bound waters, the donors, the protons' places, the shape and the conformation. The lowest forms were then relaxed in B3LYP-D4 by PySCF, in C-PCM water with SMD's radii, with def2-SVP on H to F, def2-TZVP on heavier atoms (less the main groups' f functions), and diffuse functions on N, chalcogens and halogens. They were ranked by their free energy in ωB97M-V, the main method, less 8 kJ/mol for each bound water, which is our estimate of its gain from outer waters. The lowest was given outer waters, as were any close second and any likely form with one or two more bound waters, which may last only among outer ones. The lowest of those was then taken, by that method and the potential's vibrations, or by DFT's own where those were in doubt. It's used in every method. The model with no outer waters uses the form from which that cluster was begun, which needn't be its own lowest. Except under its clusters, a species is described below as it is with no outer waters.", "outer_waters": "The learned potential searched about 250 arrangements of the outer waters on that form, and B3LYP-D4 relaxed the whole of the likeliest cluster in which the solute keeps its protons and ligands. Its vibrations are from one-sided differences of DFT's forces, less the potential's estimate of their anharmonic error. A solute X has the chemical potential of X(H₂O)₁₂, less that of (H₂O)₁₂ at a twelfth of the liquid's concentration. One minimum so stands for the liquid's many arrangements. Bound waters may come off as it relaxes, which leaves more than 12 outer ones, and those further ones are subtracted at water's own chemical potential. The solute's conformation isn't searched again among the waters, so it may keep an inner hydrogen bond that they would really open. A free ligand, or an ion with only water's ligands, usually has the mean of two or three independent searches. Any CCSD(T) value with outer waters is ωB97M-V's, plus what CCSD(T) changes in the reaction without them, in which each proton is for this counted as H₃O⁺ less H₂O. There is none if a species has another form among the waters.", "free_energies": "All methods share the terms for nuclear motion: a rigid rotor with B3LYP-D4's unscaled harmonic vibrations, from differences of its forces, with Grimme's free-rotor entropy for modes under about 100 cm⁻¹. Small imaginary wavenumbers, which waters' nearly free turns often give, count as real. The terms include the spin's multiplicity and the symmetry number, which for a complex and its clusters is that of its donors on the nearest ideal polyhedron, halved if it's chiral and its ligand isn't. A linear complex has the whole molecule's, if that is larger. Other forms, conformers and orbital degeneracy aren't counted. Solutes are at 1 mol/L, and water is the pure liquid.", "energies": "Final energies are single points by PySCF, in the def2-TZVPD basis with density fitting, in SMD's continuum of water at 25 °C, with SMD18's radii for Br and I and at least 2 Å for each metal. Elements past Kr have def2's scalar-relativistic core potentials, and there is no other relativity, no spin–orbit coupling and no counterpoise correction. The second continuum is C-PCM, with 1.2 times the van der Waals radii (1.32 Å for H, and at least 2.4 Å for metals) and no surface tensions. The values in a vacuum are on the same structures. There most ions with two or more negative charges don't bind their last electrons, which only the basis holds in. CCSD(T) is a composite estimate of its basis limit in a vacuum, with ωB97M-V's solvation energy added: Hartree–Fock in quadruple zeta, MP2's correlation extrapolated from triple and quadruple zeta (both by PySCF), and Psi4's DLPNO-CCSD(T) less its local MP2 in triple zeta, with its normal cut-offs, but for a tight one on pairs and looser ones on triples. The bases are jun-cc-pV(n+d)Z for H, B to F and Al to Cl, cc-pwCVnZ for the d block, and aug-cc-pwCVnZ less its highest diffuse shell for the heavier p block, with core potentials from Cu on. The d block's outer cores and the heavier p block's d shells are correlated, and other cores are frozen. On 14 small reactions of ours, the local approximation was 0.014 eV (0.6% of their mean size) from canonical CCSD(T) on average, and at most 0.04 eV (3%), and bound every complex a little too weakly.", "water": "With outer waters, a water molecule's chemical potential is the step from (H₂O)₁₂ to (H₂O)₁₃, by the means of about 16 searches of each. Without them, it's that of one molecule in the continuum, at 55.34 mol/L.", "properties": "Charges, spins and Wiberg's bond orders are of ωB97M-V's orbitals in SMD, in intrinsic atomic orbitals that are built on the free atoms' Hartree–Fock orbitals. The frontier levels are that calculation's too, where the lowest empty one is often a diffuse state, and the dipole is about the centre of mass.", "tests": "Of 464 species that were searched again with twice the starts, 13 came out over 14 kJ/mol lower with outer waters, which is 2.5 powers of ten in a constant, and 13 as much higher. The largest fall was 25 kJ/mol. Of 925 searches of outer waters on ions that had several, 1 ended over 25 kJ/mol above their middle one, or the lower of two. Such a stray is left out, but wouldn't be noticed in a complex with a ligand, which nearly always has only one. In 189 reactions with no outer waters, ωB97M-V/def2-QZVPPD was 2.9 kJ/mol from the main method on average (4.2% of their free energies' mean size). In 189 reactions with no outer waters, ωB97M-V by Psi4 was 0.9 kJ/mol from the main method on average (1.3% of their free energies' mean size).", "runs": "The runs below include those on rival forms, whose warnings needn't apply to the forms that are used."}, "results": [{"model": "with 12 outer waters", "equation": "[YCl(H₂O)₇]²⁺ + Cl⁻ ⇌ [YCl₂(H₂O)₆]⁺ + H₂O", "known_error": "Against 553 binding constants that were measured, or follow from measured constants, ωB97M-V's values with 12 outer waters were 2.5 powers of ten off on average (50% of their mean size), with a mean error of +1.8. The other methods' average misses were: PBE0-D3(BJ) 3.3, r²SCAN-D4 2.9, CCSD(T) 2.5 (on 131). Between like-charged cases that differ only in the ion or the ligand, the 2741 changes were off by 67% of their measured mean size, and 92% of the 1754 of a power of ten or more had the right sign. Within one oxidation state, the 2708 changes were off by 67% of their measured mean size, and 92% of the 1736 of a power of ten or more had the right sign. The check of ωB97M-V, whose marks were 2 powers of ten, 50% and 85%, was missed. For the 270 with a ligand that we class, like this one, as binding by one donor, the mean error was +0.3, with a standard deviation of 1.9. For the 137 with this case's charges, the mean error was +1.3, with a standard deviation of 2.0. For the 5 with this ion, the mean error was +0.7, with a standard deviation of 1.1. For the 39 with this ligand, the mean error was −1.0, with a standard deviation of 2.0.", "scatter": "Independent searches of one solute's outer waters scatter by about 6 kJ/mol, which here is a standard deviation of about 1.5 in the value.", "log₁₀ K of binding": {"ωB97M-V": -3.7, "PBE0-D3(BJ)": -3.7, "r²SCAN-D4": -4.1, "CCSD(T)": -2.5}, "agreement": "The 4 methods agree in sign, and span 1.6, or 43% of ωB97M-V's value. They share the structures and the model of the water, whose errors aren't in that spread."}, {"model": "with no outer waters", "equation": "[YCl(H₂O)₇]²⁺ + Cl⁻ ⇌ [YCl₂(H₂O)₆]⁺ + H₂O", "known_error": "Against 553 binding constants that were measured, or follow from measured constants, ωB97M-V's values with no outer waters were 9.3 powers of ten off on average (185% of their mean size), with a mean error of +9.3. The other methods' average misses were: PBE0-D3(BJ) 10.0, r²SCAN-D4 10.1, LC-ωPBE-D3(BJ) 10.4, CCSD(T) 9.1 (on 188). Between like-charged cases that differ only in the ion or the ligand, the 2741 changes were off by 121% of their measured mean size, and 93% of the 1754 of a power of ten or more had the right sign. Within one oxidation state, the 2708 changes were off by 120% of their measured mean size, and 93% of the 1736 of a power of ten or more had the right sign. The check of ωB97M-V, whose marks were 2 powers of ten, 50% and 85%, was missed. For the 270 with a ligand that we class, like this one, as binding by one donor, the mean error was +6.9, with a standard deviation of 5.1. For the 137 with this case's charges, the mean error was +7.7, with a standard deviation of 4.2. For the 5 with this ion, the mean error was +8.9, with a standard deviation of 4.3. For the 39 with this ligand, the mean error was +8.3, with a standard deviation of 4.2.", "log₁₀ K of binding": {"ωB97M-V": 5.1, "PBE0-D3(BJ)": 5.6, "r²SCAN-D4": 5.6, "LC-ωPBE-D3(BJ)": 5.5, "CCSD(T)": 6.2}, "agreement": "The 5 methods agree in sign, and span 1.1, or 22% of ωB97M-V's value. They share the structures and the model of the water, whose errors aren't in that spread.", "in_another_continuum": {"ωB97M-V in C-PCM": 6.2}}], "free_energy's_parts_kJ_per_mol": {"ωB97M-V energy in a vacuum": -848.1, "ωB97M-V SMD solvation": 817.5, "B3LYP-D4 nuclear motion, with spin and symmetry": 1.8, "total with no outer waters": -28.9, "ωB97M-V change to the model with outer waters": 50.0, "total with 12 outer waters": 21.1}, "species": [{"species": "[YCl(H₂O)₇]²⁺", "spin": "singlet", "coordination_number": 8, "shape": "dodecahedral", "bonds_to_the_centre": [{"donor": "Cl", "B3LYP-D4_lengths_Å": [2.683], "ωB97M-V_bond_orders": [0.62]}, {"donor": "H₂O", "B3LYP-D4_lengths_Å": [2.385, 2.388, 2.389, 2.425, 2.435, 2.436, 2.445], "ωB97M-V_bond_orders": [0.33, 0.32, 0.32, 0.31, 0.3, 0.29, 0.29]}], "ωB97M-V_charges_e": {"Y": 1.37, "Cl": -0.6, "H₂O, on average": 0.17}, "most_positive_proton": {"on": "O", "ωB97M-V_charge_e": 0.437, "B3LYP-D4_bond_length_Å": 0.97}, "ωB97M-V_levels_eV": {"highest filled": -10.303, "lowest empty": 0.295}, "ωB97M-V_dipole_D": 11.72, "ωB97M-V_SMD_solvation_energy_kJ_per_mol": -944.8, "CCSD_T1_diagnostic": 0.0101, "B3LYP-D4_zero_point_energy_kJ_per_mol": 444.8, "symmetry_number": 1, "searched": {"relaxations by the learned potential": 264, "constitutions ranked by DFT": 10, "forms that DFT began to relax": 6}, "other_forms": [{"form": "[YCl(H₂O)₆]²⁺", "spin": "singlet", "shape": "capped octahedral", "donors": {"Cl": 1, "H₂O": 6}, "free_energy_above_it_with_no_outer_waters_kJ_per_mol": {"ωB97M-V": 10.4, "PBE0-D3(BJ)": 4.8, "r²SCAN-D4": 11.1, "LC-ωPBE-D3(BJ)": 4.4}}], "its_clusters_with_outer_waters": [{"hydrogen_bonds_given_to_the_outer_waters": 14, "hydrogen_bonds_taken_from_them": 7, "ωB97M-V_charge_on_them_e": 0.6, "B3LYP-D4_bonds_to_the_centre_Å": {"Cl": [2.875], "H₂O": [2.381, 2.393, 2.418, 2.418, 2.423, 2.435, 2.466]}, "ωB97M-V_chemical_potential_less_that_with_no_outer_waters_kJ_per_mol": -19.8}]}, {"species": "Cl⁻", "spin": "singlet", "ωB97M-V_most_negative_donor's_charge_e": -1.0, "ωB97M-V_levels_eV": {"highest filled": -8.9, "lowest empty": 2.17}, "ωB97M-V_dipole_D": 0.0, "ωB97M-V_SMD_solvation_energy_kJ_per_mol": -269.7, "CCSD_T1_diagnostic": 0.0066, "B3LYP-D4_zero_point_energy_kJ_per_mol": 0.0, "symmetry_number": 1, "its_clusters_with_outer_waters": [{"hydrogen_bonds_given_to_the_outer_waters": 0, "hydrogen_bonds_taken_from_them": 4, "ωB97M-V_charge_on_them_e": -0.25, "ωB97M-V_chemical_potential_less_that_with_no_outer_waters_kJ_per_mol": -32.2}, {"hydrogen_bonds_given_to_the_outer_waters": 0, "hydrogen_bonds_taken_from_them": 4, "ωB97M-V_charge_on_them_e": -0.27, "ωB97M-V_chemical_potential_less_that_with_no_outer_waters_kJ_per_mol": -30.5}, {"hydrogen_bonds_given_to_the_outer_waters": 0, "hydrogen_bonds_taken_from_them": 4, "ωB97M-V_charge_on_them_e": -0.26, "ωB97M-V_chemical_potential_less_that_with_no_outer_waters_kJ_per_mol": -31.9}]}, {"species": "[YCl₂(H₂O)₆]⁺", "spin": "singlet", "coordination_number": 8, "shape": "dodecahedral", "bonds_to_the_centre": [{"donor": "Cl", "B3LYP-D4_lengths_Å": [2.702, 2.702], "ωB97M-V_bond_orders": [0.58, 0.59]}, {"donor": "H₂O", "B3LYP-D4_lengths_Å": [2.392, 2.394, 2.442, 2.442, 2.443, 2.451], "ωB97M-V_bond_orders": [0.32, 0.32, 0.29, 0.29, 0.29, 0.29]}], "ωB97M-V_charges_e": {"Y": 1.23, "Cl, on average": -0.61, "H₂O, on average": 0.16}, "most_positive_proton": {"on": "O", "ωB97M-V_charge_e": 0.435, "B3LYP-D4_bond_length_Å": 0.97}, "ωB97M-V_levels_eV": {"highest filled": -10.215, "lowest empty": 0.367}, "ωB97M-V_dipole_D": 5.81, "ωB97M-V_SMD_solvation_energy_kJ_per_mol": -366.3, "CCSD_T1_diagnostic": 0.01, "B3LYP-D4_zero_point_energy_kJ_per_mol": 383.7, "symmetry_number": 2, "searched": {"relaxations by the learned potential": 264, "constitutions ranked by DFT": 17, "forms that DFT began to relax": 7}, "other_forms": [{"form": "[YCl₂(H₂O)₅]⁺", "spin": "singlet", "shape": "capped trigonal prismatic", "donors": {"Cl": 2, "H₂O": 5}, "free_energy_above_it_with_no_outer_waters_kJ_per_mol": {"ωB97M-V": 7.1, "PBE0-D3(BJ)": 1.4, "r²SCAN-D4": 7.5, "LC-ωPBE-D3(BJ)": 1.1}}, {"form": "[YCl₂(H₂O)₄]⁺", "spin": "singlet", "shape": "octahedral", "donors": {"Cl": 2, "H₂O": 4}, "free_energy_above_it_with_no_outer_waters_kJ_per_mol": {"ωB97M-V": 16.0, "PBE0-D3(BJ)": 5.2, "r²SCAN-D4": 17.3, "LC-ωPBE-D3(BJ)": 4.2}}], "B3LYP-D4_harmonic_wavenumbers_cm⁻¹": "36 53 73 76 89 95 113 115 123 127 130 148 153 156 160 167 172 185 193 202 213 233 241 257 269 278 281 306 312 341 348 353 386 480 485 489 492 508 536 1552 1555 1558 1559 1561 1564 3739 3740 3741 3741 3756 3757 3818 3819 3820 3821 3836 3838", "B3LYP-D4_atoms_Å": "Y 0.000 0.000 0.000; Cl 0.855 2.150 -1.395; Cl 0.273 -1.352 2.323; O 1.069 -1.762 -1.216; O 0.282 1.739 1.704; O -2.094 1.070 0.448; O 2.413 0.048 0.376; O -1.170 -0.064 -2.142; O -1.645 -1.805 -0.058; H -1.736 -2.235 0.809; H -2.082 1.966 0.821; H -0.792 0.561 -2.783; H 2.705 -0.165 1.278; H 1.940 -2.059 -0.910; H 0.668 1.431 2.539; H -1.233 -0.915 -2.606; H -2.548 -1.596 -0.347; H 0.821 2.497 1.423; H -2.785 1.067 -0.234; H 0.567 -2.562 -1.440; H 2.838 0.892 0.150", "forms_compared_with_outer_waters": {"about": "Each is from its own search, and as DFT left it. Their free energies are by ωB97M-V and the learned potential's vibrations, and are unsure by about 10 kJ/mol. ", "forms": [{"form": "[YCl₂(H₂O)₆]⁺", "spin": "singlet", "shape": "dodecahedral", "donors": {"Cl": 2, "H₂O": 6}, "free_energy_kJ_per_mol": 0}, {"form": "[YCl₂(H₂O)₇]⁺", "spin": "singlet", "shape": "tricapped trigonal prismatic", "donors": {"Cl": 2, "H₂O": 7}, "free_energy_kJ_per_mol": 19}]}, "its_clusters_with_outer_waters": [{"hydrogen_bonds_given_to_the_outer_waters": 10, "hydrogen_bonds_taken_from_them": 7, "ωB97M-V_charge_on_them_e": 0.4, "B3LYP-D4_bonds_to_the_centre_Å": {"Cl": [2.848, 2.854], "H₂O": [2.335, 2.368, 2.387, 2.411, 2.465, 2.485]}, "ωB97M-V_chemical_potential_less_that_with_no_outer_waters_kJ_per_mol": -10.4}], "the_first_cluster's_B3LYP-D4_atoms_Å": "Y 0.000 0.000 0.000; Cl 0.288 2.279 -1.694; Cl 0.179 -0.790 2.730; O 1.302 -1.961 -0.262; O 0.033 1.971 1.513; O -2.195 0.991 0.114; O 2.304 0.593 0.197; O -0.397 -0.745 -2.177; O -1.656 -1.800 0.307; H -2.223 -1.575 1.078; H -2.216 1.975 0.153; H -0.754 -0.306 -2.987; H 2.772 0.244 0.991; H 2.225 -2.101 0.072; H 0.237 1.606 2.393; H -0.533 -1.715 -2.331; H -2.291 -1.920 -0.447; H 0.722 2.631 1.338; H -2.833 0.749 -0.607; H 0.846 -2.830 -0.187; H 2.546 1.550 0.152; O -3.733 4.544 -2.209; H -3.512 5.432 -2.529; H -3.178 4.412 -1.406; O -2.071 3.762 -0.133; H -1.883 4.289 0.660; H -1.201 3.614 -0.559; O -1.043 -3.355 -2.675; H -0.762 -3.836 -1.871; H -1.964 -3.082 -2.477; O -2.456 2.416 -3.369; H -2.945 3.232 -3.100; H -1.622 2.447 -2.855; O 3.309 -0.482 2.540; H 3.790 0.052 3.191; H 2.399 -0.592 2.891; O -3.832 0.516 -1.995; H -3.384 1.187 -2.574; H -4.742 0.830 -1.877; O -0.331 -4.152 -0.052; H -0.942 -3.472 0.313; H -0.258 -4.852 0.613; O -3.076 -0.477 2.354; H -2.273 -0.459 2.905; H -2.902 0.208 1.672; O 2.861 3.261 -0.117; H 2.061 3.365 -0.670; H 2.713 3.839 0.649; O -1.458 0.109 -4.536; H -0.790 0.288 -5.216; H -1.897 0.969 -4.378; O 3.835 -2.393 0.644; H 3.935 -3.290 0.997; H 3.810 -1.805 1.431; O -3.387 -2.157 -1.773; H -3.612 -1.215 -1.974; H -4.224 -2.590 -1.548"}], "run_times": ["a search by a learned potential (OrbMol-v2, with a cheap continuum), with single points by B3LYP-D4 in C-PCM water in PySCF, 3 runs (3 to 27 atoms): 18 to 529 s each on 8 vCPUs (AMD EPYC).", "relaxation of the likeliest forms by B3LYP-D4 in C-PCM water, in PySCF, 3 runs (15 to 27 atoms): 145 to 796 s each on 8 vCPUs (AMD EPYC).", "a search by a learned potential (OrbMol-v2, with a cheap continuum), with single points and forces by B3LYP-D4 in C-PCM water in PySCF, 2 runs (24 to 26 atoms): 330 to 370 s each on 8 vCPUs (AMD EPYC).", "relaxation of the likeliest forms by B3LYP-D4 in C-PCM water, in PySCF (3 atoms): 17 s on 4 vCPUs (AMD EPYC).", "vibrations by B3LYP-D4 in C-PCM water, in PySCF (3 atoms): 5 s on 4 vCPUs (AMD EPYC).", "def2-TZVPD single points in PySCF, in four functionals in SMD water, and in ωB97M-V also in C-PCM and a vacuum, 10 runs (1 to 23 atoms): 9 to 728 s each on 4 vCPUs (AMD EPYC).", "vibrations by B3LYP-D4 in C-PCM water, in PySCF, 5 runs (15 to 23 atoms): 244 to 503 s each on 16 vCPUs (AMD EPYC, Intel Xeon).", "a search for forms with more bound waters by a learned potential (OrbMol-v2, with a cheap continuum), with single points by B3LYP-D4 in C-PCM water in PySCF, 2 runs (24 to 26 atoms): 74 to 89 s each on 8 vCPUs (AMD EPYC).", "a search of outer waters by a learned potential (OrbMol-v2, with a cheap continuum), 7 runs (37 to 62 atoms): 419 to 1,844 s each on 32 vCPUs (AMD EPYC, Intel Xeon).", "relaxation with outer waters by B3LYP-D4 in C-PCM water, in PySCF, 6 runs (37 to 62 atoms): 310 to 1,214 s each on 16 vCPUs (AMD EPYC, Intel Xeon).", "def2-TZVPD single points in PySCF, in three functionals in SMD water, 3 runs (57 to 60 atoms): 793 to 971 s each on 32 vCPUs (AMD EPYC, Intel Xeon).", "vibrations with outer waters by B3LYP-D4 in C-PCM water, in PySCF, 9 runs (37 to 59 atoms): 642 to 2,488 s each on 32 vCPUs (AMD EPYC, Intel Xeon).", "single point by B3LYP-D4 in C-PCM water, in PySCF (1 atoms): 11 s on 4 vCPUs (AMD EPYC).", "def2-TZVPD single points in PySCF, in three functionals in SMD water, 3 runs (37 atoms): 535 to 639 s each on 8 vCPUs (AMD EPYC, Intel Xeon).", "relaxation with outer waters by B3LYP-D4 in C-PCM water, in PySCF (60 atoms): 767 s on 32 vCPUs (Intel Xeon)."]}